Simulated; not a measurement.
{"formula": "BeSiP2", "space_group": "I-42d", "property": "orbital make-up of the electronic states", "method": {"name": "r²SCAN, with Löwdin's projections of the states", "program": "our DFT code", "known_error": "In our tests on 61 crystals, our DFT code and VASP agreed within 0.05 eV on a centre and 1 point on a share nine times in ten, but another choice of orbitals often changes a share by 10 to 60% of itself, and typically moves a centre by 0.1 eV, or by 0.3 for an early metal's d and 0.7 for a metal's p."}, "notes": ["Our DFT code projects the states on free atoms' orbitals, made orthogonal by Löwdin's method, and our own script averages over energy, so counts and shares are approximate.", "A shell's centre is the mean energy of the middle 80% of its filled states, over all its element's atoms, and its marks are the means around their 10% and 90% points. Its count includes its share of the bonds, so a formally empty shell has one too.", "Energies are from the valence-band top, and states are counted down to −17 eV. A shell may have gaps between its marks, so its centre is a mean and needn't be a level. Weight in a distant band can pull a mark far out, and the centre too.", "The shares of the highest filled and the lowest empty state are means over any states that are degenerate with them. Those within 0.3 eV can differ, since a flatter band nearby can outweigh that state.", "The remaining notes are on the crystal's structure and ground state.", "The gap in r²SCAN is typically 20 to 30% too narrow, by our tests."], "caution": "Some of these results are doubtful; see the notes after them.", "values": {"filled_shells": {"Si 3p": {"electrons_per_atom": 2.4, "centre_eV": null, "lower_mark_eV": null, "upper_mark_eV": -1.8}, "P 3p": {"electrons_per_atom": 3.7, "centre_eV": -3.24, "lower_mark_eV": -6.7, "upper_mark_eV": -1.0}}, "shares_within_0.3_eV_of_the_valence_band_top_percent": {"P 3p": 78, "Si 3p": 6, "the rest": 16}, "shares_within_0.3_eV_of_the_conduction_band_bottom_percent": {"Si 3p": 29, "P 3p": 11, "the rest": 60}, "shares_of_the_highest_filled_state_percent": {"P 3p": 82, "Si 3p": 5, "the rest": 13}, "shares_of_the_lowest_empty_state_percent": {"Si 3p": 33, "P 3p": 2, "the rest": 65}}, "structure": {"cell": {"a": 5.116, "c": 10.201}, "sites": [["Be", "4a", 0, 0, 0], ["Si", "4b", 0, 0, 0.5], ["P", "8d", 0.2366, 0.25, 0.125]], "relaxed_in": "r²SCAN", "starting_structure": "a calculated one from the Alexandria database"}, "ground_state": {"method": "r²SCAN", "program": "our DFT code", "energy_above_hull_meV_per_atom": 0, "magnetic_order": "none"}, "notes_on_the_results": {"notes": ["Part of Si 3p lies far down, among the s bands, which pull its lower mark down to −11.1 eV, and can pull its centre too, which comes out at −5.07 eV, so neither is given as a value.", "The rest of the states lies in shells that aren't named, such as most elements' outer s, or in no orbital, as between the atoms. At the conduction-band bottom it is so large that the named shells are a poor description."]}, "run_times": {"this_property": ["Our DFT code, r²SCAN single point with density of states (8 atoms, 6×6×6 k-mesh, 12×12×12 k-mesh for the density of states): 11 s on 16 vCPUs (AMD EPYC)."]}}